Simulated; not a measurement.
{"formula": "Ru3CuAl4", "space_group": "Pmmm", "property": "Mössbauer parameters", "of": {"nucleus": "99Ru"}, "method": {"name": "r²SCAN", "program": "dft", "known_error": "In our tests its isomer shifts missed 11 measured ones by 0.06 mm/s on average, of a range of 1.9."}, "notes": ["The parameters are for atoms at rest. Velocities are for the γ ray of 89.4 keV. The coupling is eQVzz, for the excited level's tabulated quadrupole moment Q of +231 mb (Stone, IAEA, INDC(NDS)-0833, 2021). A site's number counts its element's sites in the structure's order.", "The isomer shift is against Ru metal, from the density at the nucleus by a straight line that is fitted to the measured shifts of 11 sites. Four of those are complex ions, which we calculated in salts of our own choice. We haven't compared this nucleus's calculated couplings with measured ones."], "values": {"sites": {"Ru1": {"isomer_shift_mm_per_s": -0.42, "quadrupole_coupling_mm_per_s": 0.08, "Vzz_1e21_V_per_m2": 0.98, "asymmetry": 0.47, "Vzz_axis": "along b"}, "Ru2": {"isomer_shift_mm_per_s": -0.45, "quadrupole_coupling_mm_per_s": 0.08, "Vzz_1e21_V_per_m2": 1.09, "asymmetry": 0.35, "Vzz_axis": "along c"}}, "mean_isomer_shift_mm_per_s": -0.44}, "structure": {"cell": {"a": 3.056, "b": 4.132, "c": 8.334}, "sites": [["Ru", "1a", 0, 0, 0], ["Ru", "2r", 0, 0.5, 0.2651], ["Cu", "1c", 0, 0, 0.5], ["Al", "1f", 0.5, 0.5, 0], ["Al", "1h", 0.5, 0.5, 0.5], ["Al", "2s", 0.5, 0, 0.2404]], "relaxed_in": "r²SCAN", "starting_structure": "a calculated one from the Alexandria database"}, "ground_state": {"method": "r²SCAN", "program": "dft", "energy_above_hull_meV_per_atom": 0, "magnetic_order": "none"}, "notes_on_the_results": {"notes": ["By Löwdin's projections, Ru1's d orbitals hold 7.70 electrons, and dxy + dx²−y² − (dxz + dyz)/2 − dz² is −0.02, with z along the axis of Vzz; Ru2's d orbitals hold 7.69 electrons, and dxy + dx²−y² − (dxz + dyz)/2 − dz² is −0.02, with z along the axis of Vzz. These counts move charge from anions to cations, so they compare only between sites with like neighbours, and to about 0.03 electron. A positive imbalance makes Vzz more positive, but uneven p orbitals, which aren't counted, often outweigh it."]}, "run_times": {"this_property": ["r²SCAN single point with electric field gradients, 2 runs (8 atoms): 11 s (1,836 k-points) and 17 s (3,724 k-points) on 16 vCPUs (AMD EPYC).", "r²SCAN single point (8 atoms, 768 k-points): 24 s on 4 vCPUs (AMD EPYC).", "Together these used 9.1 vCPU-minutes."]}}